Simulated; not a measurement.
{"formula": "Cs2NaYCl6", "space_group": "Fm-3m", "property": "spin–orbit splittings at the band edges", "method": {"name": "r²SCAN with spin–orbit coupling", "program": "dft", "known_error": "In our tests on 11 semiconductors with no atom heavier than tellurium, r²SCAN's split-off energies were typically 5% under the measured ones (in Carrier and Wei, arXiv:cond-mat/0403409), while its gaps are usually too narrow, and its spin splittings have had only one test against measurement (Sakano et al., arXiv:1205.3005)."}, "notes": ["The bands, and so the gap, were made self-consistent with spin–orbit coupling, with no atom moved.", "The crystal has an inversion, which with time reversal keeps every level twofold, so no band's spins are split.", "The remaining notes are on the crystal's structure and ground state.", "The gap of a halide in r²SCAN+rVV10 is typically 25 to 35% too narrow, by our tests."], "values": {"r²SCAN_gap_without_the_coupling_eV": 5.62, "r²SCAN_gap_with_the_coupling_eV": 5.58, "valence_top_at": "Γ", "conduction_bottom_at": "Γ", "valence_spin_splitting_meV": 0, "valence_spin_splitting_coefficient_α_eV_Å": 0, "conduction_split_off_energy_eV": 0.051, "conduction_spin_splitting_meV": 0, "conduction_spin_splitting_coefficient_α_eV_Å": 0}, "structure": {"cell": {"a": 10.64}, "sites": [["Cs", "8c", 0.25, 0.25, 0.25], ["Na", "4a", 0, 0, 0], ["Y", "4b", 0.5, 0.5, 0.5], ["Cl", "24e", 0.254, 0, 0]], "relaxed_in": "r²SCAN+rVV10", "starting_structure": "a measured one from the Crystallography Open Database"}, "ground_state": {"method": "r²SCAN+rVV10", "program": "dft", "energy_above_hull_meV_per_atom": 0, "magnetic_order": "none"}, "notes_on_the_results": {"notes": ["Without the coupling, the valence edge at Γ is a threefold level. With it, the second pair of levels there lies under 1 meV lower than the first, and the third 64 meV lower. The closest fit to one threefold level has a split-off energy of 64 meV. That doesn't count as a value, since without the coupling another level lies only 218 meV beyond it, and may be among those pairs.", "Without the coupling, the conduction edge at Γ is a threefold level. With it, the edge there is fourfold, counting spins, and a twofold level lies 51 meV higher, which is the split-off energy."]}, "run_times": {"this_property": ["r²SCAN single point, 2 runs (10 atoms): 5 s (3×3×3 k-mesh) and 6 s (5×5×5 k-mesh) on 4 vCPUs.", "r²SCAN single point with band energies, 2 runs (10 atoms, 3×3×3 k-mesh): 6 s (bands at 2 k-points) and 7 s (bands at 20 k-points) on 4 vCPUs (AMD EPYC).", "r²SCAN+SOC single point with band energies (10 atoms, 3×3×3 k-mesh, with a search for the band edges over many further k-points): 3 s on 16 vCPUs (AMD EPYC).", "Together these used 2.4 vCPU-minutes."]}}